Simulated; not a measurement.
{"formula": "Mn0.75Zn0.25Pd", "space_group": "P4/mmm", "property": "random alloy", "of": {"alloy": "Mn1-xZnxPd", "x": 0.25}, "method": {"name": "r²SCAN on a special quasirandom cell of 64 atoms, at 0 K and without the entropy of mixing", "program": "The DFT code, and icet 4.0 for the arrangement", "known_error": "We have no test on such alloys, and in our tests on eight alloys of two metals, the mixing energy missed the measured or fitted one by 17 meV per atom on average, and by 48 in Cu–Au."}, "notes": ["The cell's spins were started in the antiferromagnetic order that was found for MnPd. No other start was tried, so a lower state may exist, and a real alloy's spins may be disordered. The mixing energy is taken from each end member's own lowest state, which for PdZn has no moments.", "In our tests on metals, r²SCAN made strong magnets' moments 14% too large on average, and gave moments to many that have no magnetic order, which can also shift a mixing energy.", "The distances are means over each shared site's 12 nearest atoms."], "values": {"mixing_energy_meV_per_atom": 9.3, "interaction_parameter_eV_per_shared_site": 0.099, "formation_energy_eV_per_atom": -0.548, "net_spin_moment_μB_per_atom": null, "mean_sizes_of_spin_moments_in_atomic_spheres_μB": {"Mn": 4.11}, "density_g_per_cm3": 9.36, "volume_Å3_per_atom": 14.54, "volume_above_vegards_law_percent": 0.2, "mean_nearest_neighbour_distances_Å": {"Mn–Mn": 2.85, "Mn–Zn": 2.87, "Mn–Pd": 2.7, "Zn–Zn": 2.89, "Zn–Pd": 2.68}}, "structure": {"cell": {"a": 2.86, "c": 3.554}, "sites": [[{"Mn": 0.75, "Zn": 0.25}, "1a", 0, 0, 0], ["Pd", "1d", 0.5, 0.5, 0.5]], "relaxed_in": "r²SCAN", "starting_structure": "one between the relaxed MnPd and PdZn, both begun in the structure of MnPd, which is a measured one from the Crystallography Open Database"}, "ground_state": {"method": "r²SCAN", "program": "dft", "energy_above_hull_meV_per_atom": 9}, "notes_on_the_results": {"notes": ["The mixing energy takes the end members on the cell's own k-points, and would be 9.3 meV per atom with them on their usual meshes. In our tests on small cells of metals, the k-points left errors of up to 4 meV per atom in the mixing energy.", "The cell's net moment of 0.15 μB per atom doesn't count as a value, since it depends on how this one arrangement shares the atoms between the two directions of spin.", "The structure is the supercell's average, in MnPd's symmetry, and the atoms lie up to 0.07 Å from its sites. A learned potential took the relaxation's first steps, and DFT finished it.", "The formation energy is relative to antiferromagnetic δ-Mn (lower in r²SCAN than its usual form), hcp Zn and fcc Pd (ferromagnetic in r²SCAN, unlike the real metal; the moments lower that metal by about 10 meV per Pd atom)."]}, "run_times": {"this_property": ["r²SCAN single point, 22 runs (spin-polarised): from 4 s (2 atoms, 288 k-points) to 27 s (2 atoms, 2,592 k-points, light settings) on 4 vCPUs, summing to 3.8 min.", "r²SCAN relaxation, 12 runs (spin-polarised): from 5 s (2 atoms, 1,134 k-points, 2 steps) to 43 s (4 atoms, 3,388 k-points, 5 steps) on 4 vCPUs, summing to 4.3 min.", "r²SCAN relaxation (2 atoms, 6,936 k-points, spin-polarised, 6 steps): 8 s on 16 vCPUs (AMD EPYC).", "r²SCAN single point (2 atoms, 2,420 k-points, spin-polarised, light settings): 12 s on 4 vCPUs (Intel Xeon 6975P-C).", "r²SCAN single point with band energies (4 atoms, 3,528 k-points, bands at 328 k-points, spin-polarised): 55 s on 4 vCPUs (Intel Xeon Platinum 8175M).", "The learned potential PET-MAD, first guess at the structure, which DFT may not use (2 atoms): 15 s on 4 vCPUs (AMD EPYC).", "r²SCAN single point, 7 runs: from 6 s (2 atoms, 320 k-points, spin-polarised) to 80 s (4 atoms, 1,920 k-points, spin-polarised) on 4 vCPUs (Intel Xeon), summing to 2.5 min.", "r²SCAN single point (64 atoms, 120 k-points, spin-polarised): 5.7 min on 16 vCPUs (AMD EPYC).", "r²SCAN relaxation, 4 runs (2 atoms): from 8 s (1,200 k-points, 3 steps) to 18 s (7,168 k-points, 4 steps) on 4 vCPUs (Intel Xeon), summing to 54 s.", "r²SCAN relaxation (64 atoms, 48 k-points, spin-polarised, 5 steps): 9.8 min on 16 vCPUs (Intel Xeon).", "r²SCAN single point with band energies (2 atoms, 1,536 k-points, bands at 623 k-points): 8 s on 4 vCPUs (Intel Xeon).", "The learned potential PET-OMat, relaxations of the shaken end members, with the choice of their supercell (64 atoms): 25 s on 4 vCPUs (AMD EPYC).", "icet and the learned potential PET-OMat, search for a special quasirandom structure, and its relaxation to start DFT from (64 atoms): 35 s on 4 vCPUs (AMD EPYC).", "Together these used 5.1 vCPU-hours.", "Its runs, timed or not, include those on its pure end members."]}}